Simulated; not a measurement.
{"formula": "Gd4CrOS6", "space_group": "Cc", "property": "magnetic ordering temperature, exchange couplings and magnons", "method": {"name": "r²SCAN fit to collinear orders' energies, with a classical Monte Carlo", "program": "The DFT code and UppASD 6.0.2", "known_error": "On insulators in our tests, it came within a quarter of the measured ordering temperature for 8 of 17, and was mostly too high."}, "notes": ["These values belong to the calculated collinear order, which may well not be the real one, and another order would have others.", "The couplings are from the energies of collinear orders, with the relaxed crystal held. 80 runs were made, in cells of up to 48 atoms. The k-meshes have 24 to 48 points.", "The model leaves out anisotropy, which can hold a collinear order against a small gain.", "The Curie–Weiss temperature is much rougher than an ordering temperature, and can have the wrong sign where couplings compete.", "A coupling's neighbours are the number of such pairs that an atom of its first site has, on average.", "For Cr, Mn, Fe and Ni, r²SCAN's couplings are about 1.2 to 2.2 times too strong (judging by Alaei et al., arXiv:2504.15764). Classical spins order too low, which partly hides that in the temperature.", "An element's sites are numbered as they come in the structure.", "The remaining notes are on the crystal's structure and ground state.", "r²SCAN can choose the wrong magnetic order, or give one to a crystal that really has none.", "r²SCAN puts the magnetic metals Cr, Fe and Co too low in energy beside many of their compounds, so this crystal's energy above the hull may be too high."], "caution": "Some of these results are doubtful; see the notes after them.", "values": {"curie_temperature_K": null, "mean_field_temperature_K": null, "curie_weiss_temperature_K": -26, "model_keeps_the_order": false, "magnon_bandwidth_meV": null, "mean_spins_with_what_they_induce_μB": {"Gd4": 7.0, "Gd2": 7.0, "Gd3": 7.0, "Gd1": 7.0, "Cr": 4.0}, "chief_couplings": [{"pair": "Gd2–Cr", "distance_Å": 3.26, "neighbours": 1, "spins": "half opposed", "J_meV": -3.5}, {"pair": "Gd2–Cr", "distance_Å": 5.26, "neighbours": 1, "spins": "half opposed", "J_meV": -0.5}, {"pair": "Cr–Cr", "distance_Å": 3.29, "neighbours": 2, "spins": "opposed", "J_meV": -22.5}, {"pair": "Gd3–Cr", "distance_Å": 3.36, "neighbours": 1, "spins": "half opposed", "J_meV": -1.5}, {"pair": "Gd3–Cr", "distance_Å": 3.82, "neighbours": 1, "spins": "half opposed", "J_meV": -0.9}, {"pair": "Gd3–Cr", "distance_Å": 5.37, "neighbours": 1, "spins": "half opposed", "J_meV": -1.1}, {"pair": "Gd1–Cr", "distance_Å": 3.39, "neighbours": 1, "spins": "opposed", "J_meV": -2.3}, {"pair": "Gd1–Cr", "distance_Å": 3.82, "neighbours": 1, "spins": "parallel", "J_meV": 1.3}, {"pair": "Gd1–Cr", "distance_Å": 5.52, "neighbours": 1, "spins": "parallel", "J_meV": 6.7}, {"pair": "Gd2–Gd3", "distance_Å": 3.63, "neighbours": 1, "spins": "opposed", "J_meV": -0.9}, {"pair": "Gd2–Gd3", "distance_Å": 5.52, "neighbours": 1, "spins": "opposed", "J_meV": -0.45}, {"pair": "Gd4–Gd1", "distance_Å": 3.65, "neighbours": 1, "spins": "opposed", "J_meV": -0.6}, {"pair": "Gd4–Gd1", "distance_Å": 4.07, "neighbours": 1, "spins": "opposed", "J_meV": -0.32}, {"pair": "Gd3–Gd1", "distance_Å": 3.71, "neighbours": 1, "spins": "half opposed", "J_meV": -1.0}, {"pair": "Gd3–Gd1", "distance_Å": 4.62, "neighbours": 1, "spins": "half opposed", "J_meV": 0.29}, {"pair": "Gd4–Gd2", "distance_Å": 3.72, "neighbours": 1, "spins": "half opposed", "J_meV": -0.7}, {"pair": "Gd4–Gd2", "distance_Å": 4.02, "neighbours": 1, "spins": "half opposed", "J_meV": -0.37}, {"pair": "Gd2–Gd1", "distance_Å": 3.75, "neighbours": 1, "spins": "half opposed", "J_meV": -0.8}, {"pair": "Gd2–Gd1", "distance_Å": 5.46, "neighbours": 1, "spins": "half opposed", "J_meV": -0.42}, {"pair": "Gd2–Gd1", "distance_Å": 5.74, "neighbours": 1, "spins": "half opposed", "J_meV": -0.32}, {"pair": "Gd2–Gd1", "distance_Å": 5.86, "neighbours": 1, "spins": "half opposed", "J_meV": -0.29}, {"pair": "Gd2–Gd1", "distance_Å": 5.97, "neighbours": 1, "spins": "half opposed", "J_meV": -0.3}, {"pair": "Gd4–Gd3", "distance_Å": 3.93, "neighbours": 1, "spins": "half opposed", "J_meV": -0.29}, {"pair": "Gd4–Gd3", "distance_Å": 4.23, "neighbours": 1, "spins": "half opposed", "J_meV": -0.3}, {"pair": "Gd4–Cr", "distance_Å": 5.28, "neighbours": 1, "spins": "opposed", "J_meV": -0.27}, {"pair": "Gd4–Cr", "distance_Å": 5.49, "neighbours": 1, "spins": "parallel", "J_meV": 0.48}, {"pair": "Gd4–Cr", "distance_Å": 5.59, "neighbours": 1, "spins": "parallel", "J_meV": 1.4}]}, "structure": {"cell": {"a": 9.208, "b": 15.807, "c": 6.587, "beta": 92.16}, "sites": [["Gd", "4a", 0, 0.0998, 0], ["Gd", "4a", 0.0926, 0.3973, 0.4889], ["Gd", "4a", 0.2925, 0.1992, 0.4979], ["Gd", "4a", 0.299, 0.3516, 0.0267], ["Cr", "4a", 0.3006, 0.0019, 0.8339], ["O", "4a", 0.2954, 0.332, 0.3678], ["S", "4a", 0.1044, 0.2693, 0.7795], ["S", "4a", 0.1073, 0.0642, 0.6151], ["S", "4a", 0.2971, 0.1166, 0.0983], ["S", "4a", 0.2973, 0.4763, 0.7502], ["S", "4a", 0.4866, 0.0642, 0.5792], ["S", "4a", 0.4931, 0.2697, 0.7851]], "relaxed_in": "r²SCAN", "starting_structure": "a guess, made by putting other elements into another crystal's structure, and relaxing or resizing it with learned potentials"}, "ground_state": {"method": "r²SCAN", "program": "dft", "energy_above_hull_meV_per_atom": 37, "magnetic_order": "ferrimagnetic", "kind_of_order_is_decided_in_this_method": false}, "notes_on_the_results": {"notes": ["They are fitted to E = −Σ J e·e over pairs of unit vectors, so a positive J favours parallel spins. There are 45 couplings, out to 6.0 Å, which take in those of longer bonds. Of the couplings, 18 are too small to tell from none, and taken as none. The fit has no separate term for 2 bonds within that reach, the shortest at 5.67 Å, so their couplings are either missing or taken in by others. The fit misses the energies by 0.16 meV per spin, where those energies span 16 meV per spin. So large a misfit could hide weak couplings that matter, so the results are rough. One of the orders lies 1.0 meV per spin below the calculated order.", "All of one atom's couplings add up to: Gd4 +3.10, Gd2 +1.38, Gd3 +1.38, Gd1 +11.2, Cr +57.5 meV. In such a sum each counts as positive where it favours this order. In the model, parallel spins lie 13 meV per spin above this order, with the structure held.", "Cooled in UppASD, the model ends in another collinear order, 1.00 meV per spin below this order. That gain is 11.8% of the cooled state's energy. In that state the Gd2–Cr pairs at 3.26 Å that are parallel in this order have a mean cosine of −1.00, and the Gd3–Cr pairs at 3.36 Å that are opposed in this order have a mean cosine of +1.00.", "In a classical Monte Carlo (UppASD) the cooled state orders at 32 K, against 184 K in mean field. Since that state isn't the collinear order that was calculated, neither of its temperatures is given as a value. Many other orders have almost the same energy, and the order in which the simulated sample began may only be frozen in, so the Monte Carlo's figure is an upper bound.", "With the same couplings, quantum spins that all had one S would have mean-field and Curie–Weiss temperatures (S + 1)/S times as large as these classical ones. But the model's moments differ in size, and if the real spins do too, no such factor holds.", "The remaining notes are on the crystal's structure and ground state.", "The crystal's relaxation began in space group P6_3mc with 24 atoms in the primitive cell, and didn't keep that symmetry.", "The magnetic order is undecided, since the lowest states are too close to rank with confidence. Its opposed Gd and Cr moments are equal, as in an antiferromagnet, and it counts as ferrimagnetic only because no symmetry relates their sites.", "Without a U, the gap in r²SCAN of a compound with moments on an open d shell can be several times too narrow."]}, "run_times": {"this_property": ["r²SCAN single point, 80 runs (spin-polarised): from 24 s to 2.5 min (both of those: 48 atoms, 24 k-points) on 16 vCPUs, summing to 99 min.", "UppASD, classical Heisenberg Monte Carlo temperature scan with the model's ground state (10 spins and 54 couplings per cell, supercells of some thousands of spins): 28 s on 16 vCPUs (AMD EPYC).", "Together these used 27 vCPU-hours."]}}